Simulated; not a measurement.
{"series": "added HCl (1/6 for each (1×1) cell), on bare (110) faces of the class: compound semiconductor", "what_changes": "the material, and with it the slab's cell and thickness", "about": "These values are gathered from the members' own records, and the series may have further members that aren't given here. A pair of members is compared in the methods that have both. The methods disagree on it if two put it in opposite orders, each by more than any stated margin, and it's otherwise too close to tell if one is within that margin. Signs are counted likewise. A percentage is null where the mean size is within the margin. Agreement between methods doesn't show that they're right.", "quantities": [{"quantity": "the mean energy of HCl(g) → HCl(surface, split or whole), in eV", "methods_and_checks": ["r²SCAN+rVV10, on the lowest structures that a search on learned potentials and DFT's relaxations found. A mean or a change counts from the starting surface. RPBE, rev-vdW-DF2 and HSE06 are single points on the r²SCAN+rVV10 structures and lattice, and of those only rev-vdW-DF2 has dispersion. The cell keeps the untreated lattice, so a modified layer can be strained. Energies have no zero-point, thermal or spin–orbit terms, and none is a barrier. Against measurements, r²SCAN+rVV10 overbound atoms on metals by a mean 12% of their bonds (28% for halogens), where RPBE erred by 5%, and its shifts of levels were off by 38%. Both missed our marks. No binding energy was checked on a semiconductor."], "members": [{"member": "bare GaAs(110), at 0.7 per nm²", "note": "The added atoms lie on the surface, and break none of its back bonds. Still whole: 0 of the 1 HCl.", "r²SCAN+rVV10": -1.32, "RPBE": -0.71, "rev-vdW-DF2": -1.12, "HSE06": -1.05}, {"member": "bare InP(110), at 0.7 per nm²", "note": "The added atoms lie on the surface, and break none of its back bonds. Still whole: 0 of the 1 HCl.", "r²SCAN+rVV10": -1.53, "RPBE": -1.0, "rev-vdW-DF2": -1.36, "HSE06": -1.3}], "agreement": {"margin": 0.03, "all methods": {"on_each_member's_sign": {"agree": 2, "disagree": 0}, "on_each_pair's_order": {"agree": 1, "disagree": 0}}, "RPBE against r²SCAN+rVV10": {"on_each_member's_sign": {"agree": 2, "disagree": 0}, "on_each_pair's_order": {"agree": 1, "disagree": 0}, "mean_difference": 0.57, "mean_absolute_difference_as_percent_of_the_mean_size": 40.0, "mean_absolute_difference_in_changes_between_members_as_percent_of_their_mean_size": 38.1}, "rev-vdW-DF2 against r²SCAN+rVV10": {"on_each_member's_sign": {"agree": 2, "disagree": 0}, "on_each_pair's_order": {"agree": 1, "disagree": 0}, "mean_difference": 0.185, "mean_absolute_difference_as_percent_of_the_mean_size": 13.0, "mean_absolute_difference_in_changes_between_members_as_percent_of_their_mean_size": 14.3}, "HSE06 against r²SCAN+rVV10": {"on_each_member's_sign": {"agree": 2, "disagree": 0}, "on_each_pair's_order": {"agree": 1, "disagree": 0}, "mean_difference": 0.25, "mean_absolute_difference_as_percent_of_the_mean_size": 17.5, "mean_absolute_difference_in_changes_between_members_as_percent_of_their_mean_size": 19.0}}}, {"quantity": "the rise of the vacuum level over the slab's inside, in eV", "methods_and_checks": ["r²SCAN+rVV10, on the lowest structures that a search on learned potentials and DFT's relaxations found. A mean or a change counts from the starting surface. RPBE, rev-vdW-DF2 and HSE06 are single points on the r²SCAN+rVV10 structures and lattice, and of those only rev-vdW-DF2 has dispersion. The cell keeps the untreated lattice, so a modified layer can be strained. Energies have no zero-point, thermal or spin–orbit terms, and none is a barrier. Against measurements, r²SCAN+rVV10 overbound atoms on metals by a mean 12% of their bonds (28% for halogens), where RPBE erred by 5%, and its shifts of levels were off by 38%. Both missed our marks. No binding energy was checked on a semiconductor."], "members": [{"member": "bare GaAs(110), at 0.7 per nm²", "r²SCAN+rVV10": 0.24, "RPBE": 0.25, "rev-vdW-DF2": 0.24, "HSE06": 0.25}, {"member": "bare InP(110), at 0.7 per nm²", "r²SCAN+rVV10": 0.29, "RPBE": 0.3, "rev-vdW-DF2": 0.29, "HSE06": 0.31}], "agreement": {"margin": 0.03, "all methods": {"on_each_member's_sign": {"agree": 2, "disagree": 0}, "on_each_pair's_order": {"agree": 1, "disagree": 0}}, "RPBE against r²SCAN+rVV10": {"on_each_member's_sign": {"agree": 2, "disagree": 0}, "on_each_pair's_order": {"agree": 1, "disagree": 0}, "mean_difference": 0.01, "mean_absolute_difference_as_percent_of_the_mean_size": 3.8, "mean_absolute_difference_in_changes_between_members_as_percent_of_their_mean_size": 0.0}, "rev-vdW-DF2 against r²SCAN+rVV10": {"on_each_member's_sign": {"agree": 2, "disagree": 0}, "on_each_pair's_order": {"agree": 1, "disagree": 0}, "mean_difference": 0.0, "mean_absolute_difference_as_percent_of_the_mean_size": 0.0, "mean_absolute_difference_in_changes_between_members_as_percent_of_their_mean_size": 0.0}, "HSE06 against r²SCAN+rVV10": {"on_each_member's_sign": {"agree": 2, "disagree": 0}, "on_each_pair's_order": {"agree": 1, "disagree": 0}, "mean_difference": 0.015, "mean_absolute_difference_as_percent_of_the_mean_size": 5.7, "mean_absolute_difference_in_changes_between_members_as_percent_of_their_mean_size": 20.0}}}]}